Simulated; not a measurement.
{"material": "amorphous SiO₂/largely crystalline HfO₂ with an oxide layer of 75% Tb and 25% Ti", "family": "dipole layers between amorphous silica and largely crystalline hafnia", "design": {"dopant": "Ti", "codopant": "Tb", "share": 75}, "added_cations_1e14_per_cm2": {"Tb": 5.44, "Ti": 1.81}, "method": "Learned potentials made this structure. NEP89 quenched the two films, and PET-MAD relaxed them, and then, with every mass set to 25 u, melted the middle of the stack at 5000 K, held it at 3200 K for 4.5 ps, cooled it to 1400 K in 9 ps and then to 100 K, and relaxed it. r²SCAN in our DFT code at 500 eV (PAW, Γ point, dipole correction) then relaxed it for up to 12 steps, towards 0.12 eV/Å. Atoms tagged 0 stayed where the potentials put them, and those tagged 2 moved as one body. The undoped stacks' and crystalline oxides' values were calculated beforehand in our DFT code, with the same PAW files. A threshold shift is the vacuum step of a blank, which is the same stack with a layer of HfO₂, less this stack's. The learned potential is poor for open 4f shells, so it melted Y in place of Tb, and only the DFT relaxation tells the two apart. There Tb is trivalent, with its 4f electrons held in the core, so their levels are left out of the gap.", "check_against_measurements": "This method missed its check: for six elements, differences between mean shifts were 0.32 V off, where 0.25 was allowed and predicting no change gives 0.44. That supports a large change's direction, and not its size. The other quantities are unchecked. No measured shift was compared for Tb. Measured with Ti alone, in other stacks: about +0.25 V for 1 nm of its oxide (Maeng et al., Applied Physics Letters 96, 082905, 2010).", "limits": "There is no silicon channel, gate metal or fixed charge, and the layer was put at the interface by hand. The potentials have no explicit long-range electrostatics. PET-MAD's energies favour large dipoles more than r²SCAN's do, so it probably exaggerates differences between layers. The slab's free faces can set its gap. The melt's height is fixed by an assumed volume for each oxide, which the added thickness mostly repeats.", "note": "This is one small glass. Its step scatters from glass to glass by 0.6 to 1.2 V, depending on the layer, so only the mean of many is a prediction. A state's shares are as our DFT code divides it among the atoms, and another division would give other shares.", "caution": "Some of these results are doubtful; see the notes after them.", "zero_of_the_shifts": "The blank only adds HfO₂ to HfO₂, which should shift nothing, yet its vacuum step lies 0.26 ± 0.05 V from that of the stack with no layer, for an unknown cause. So the zero of these shifts is unsure by about that much, and those from the blank were mostly more negative than the measured ones. This layer's mean shift is negative from the blank and positive from the stack with no layer, so the calculation doesn't show which way it moves a threshold.", "threshold_shift_of_all_cells_V": {"mean": -0.257, "standard_error": 0.068, "cells": 128, "mean_from_the_stack_with_no_layer": 0.008}, "r2SCAN": {"vacuum_step_hafnia_less_silica_eV": -1.53, "slab_gap_eV": 3.581, "highest_filled_state_shares": {"Si": 0.03, "O": 0.96, "Hf": 0.01, "Ti": 0.01, "Tb": 0.01}, "lowest_empty_state_shares": {"Si": 0.01, "O": 0.22, "Hf": 0.03, "Ti": 0.73, "Tb": 0.01}, "threshold_shift_V": 0.003, "largest_force_left_eV_per_angstrom": 0.093, "dopants": {"Tb": {"effective_coordination_number": 5.13, "oxygen_bond_angstrom": 2.257, "share_of_its_oxygens_on_Si": 0.32, "share_of_its_oxygens_on_Hf": 0.68}, "Ti": {"effective_coordination_number": 4.58, "oxygen_bond_angstrom": 1.887, "share_of_its_oxygens_on_Si": 0.4, "share_of_its_oxygens_on_Hf": 0.7}}, "Si_O_Si_bridges": 41, "oxygens_on_one_Si": 14, "O_O_bonds": 0}, "structure_from_the_learned_potentials": {"cell_angstrom": [10.5, 10.5, 29.0], "elements": "Si Si O O Si O Si O Si Si O O O O O O Si O O Si O O Si O O O O O Si O O O O Si O O Si Si O O Si O Si Si O O Si Si O O O O O O Si O O O O O O O Si O O Si O Si Si O O Si O O O Hf Hf O Hf Hf O Hf Hf O O O O O O Hf O O O O O O O O O Hf Hf O O O Hf Hf O O O Hf O O O O Hf O Hf O O Hf Hf O Hf Hf Hf Hf O O O O O Hf O Hf O O O O O Hf O O O Hf O O O O Ti Tb O O Ti O O Tb O O O Tb O Tb Tb Tb O", "tags": "101011110001111000100001101100000001100111100011101010011100011000010001112212221112122122111221222121121112122221211122121121211122221121211122111111111111111111111", "positions_angstrom": [[0.966, 3.424, 12.186], [3.743, 7.962, 6.226], [9.283, 10.034, 10.181], [6.683, 7.696, 8.121], [7.222, 7.424, 11.595], [1.399, 7.658, 9.764], [8.108, 1.361, 13.474], [2.685, 5.544, 9.184], [7.82, 4.75, 7.279], [2.595, 2.684, 7.555], [5.491, 1.182, 6.392], [6.57, 0.467, 18.298], [4.351, 5.85, 12.711], [0.372, 5.731, 16.25], [3.298, 1.264, 14.768], [7.615, 5.301, 8.797], [2.109, 6.927, 8.535], [10.08, 1.79, 8.392], [6.157, 6.75, 10.552], [6.416, 6.373, 9.005], [4.412, 10.348, 8.354], [3.906, 3.559, 7.874], [4.159, 0.345, 6.818], [6.708, 0.846, 12.842], [5.193, 0.051, 10.786], [9.396, 4.462, 7.115], [1.547, 2.051, 12.739], [4.16, 3.355, 13.316], [6.806, 7.455, 6.509], [1.114, 6.364, 7.403], [6.284, 1.548, 8.889], [2.072, 2.208, 8.991], [2.573, 7.153, 5.374], [4.028, 4.717, 8.995], [5.128, 5.672, 8.342], [0.277, 3.26, 10.679], [8.548, 8.868, 9.381], [6.64, 1.864, 7.323], [7.368, 5.939, 6.253], [2.185, 4.572, 12.007], [3.52, 2.861, 14.795], [7.643, 6.632, 12.902], [10.105, 0.083, 11.43], [9.496, 8.738, 6.581], [3.752, 9.564, 5.926], [1.523, 3.654, 6.882], [5.747, 10.202, 12.258], [0.62, 2.043, 9.637], [4.376, 4.191, 10.563], [0.493, 5.216, 5.186], [6.62, 8.823, 12.21], [6.892, 3.44, 7.046], [0.065, 4.267, 13.262], [9.544, 8.254, 8.142], [1.056, 6.641, 5.811], [8.487, 7.697, 10.55], [7.104, 9.66, 9.2], [0.824, 0.763, 10.605], [3.296, 7.754, 7.79], [2.926, 1.389, 6.665], [8.011, 1.134, 6.926], [9.242, 1.124, 12.323], [3.825, 4.434, 12.11], [10.473, 7.84, 5.629], [5.292, 7.533, 5.893], [9.605, 1.288, 6.898], [10.063, 10.273, 6.516], [5.757, 0.076, 9.291], [0.107, 3.94, 6.178], [7.954, 8.522, 6.039], [10.096, 2.412, 5.789], [3.621, 6.986, 13.642], [1.338, 2.208, 20.227], [6.445, 9.209, 20.22], [1.933, 3.981, 21.997], [8.652, 0.48, 23.379], [7.508, 3.543, 15.793], [4.651, 7.486, 21.804], [3.406, 0.482, 23.389], [6.066, 2.232, 22.278], [4.454, 10.091, 13.177], [10.384, 9.213, 18.4], [2.603, 3.95, 19.808], [9.903, 3.985, 21.793], [8.927, 2.191, 19.751], [9.902, 0.483, 21.797], [4.702, 2.236, 23.755], [6.802, 7.663, 18.239], [4.651, 0.486, 21.801], [0.819, 5.732, 22.279], [3.794, 5.545, 19.32], [9.032, 0.326, 17.814], [6.416, 2.194, 20.227], [9.9, 7.484, 21.794], [1.932, 7.484, 21.999], [2.622, 6.308, 14.772], [9.95, 2.235, 23.753], [7.51, 9.233, 23.803], [7.509, 5.728, 23.808], [5.373, 9.219, 18.44], [6.066, 9.232, 22.281], [3.687, 2.289, 19.152], [6.65, 1.71, 16.174], [2.259, 2.233, 23.814], [7.898, 7.597, 19.892], [7.835, 0.56, 19.85], [1.347, 5.82, 20.095], [2.26, 9.233, 23.813], [4.266, 0.202, 17.426], [3.404, 7.483, 23.39], [7.181, 0.482, 21.987], [4.652, 3.99, 21.803], [1.931, 0.483, 22.0], [3.74, 9.327, 19.696], [0.819, 2.232, 22.282], [6.521, 9.324, 16.11], [0.246, 5.704, 18.289], [6.491, 3.716, 18.066], [9.951, 9.229, 23.753], [8.655, 7.479, 23.38], [7.654, 3.817, 19.776], [7.508, 2.23, 23.802], [2.432, 0.474, 19.715], [2.808, 7.472, 19.429], [0.818, 9.232, 22.282], [1.017, 7.804, 15.623], [7.182, 3.983, 21.988], [9.539, 7.252, 18.818], [1.483, 7.598, 17.909], [1.192, 0.399, 18.202], [7.178, 7.48, 21.995], [3.404, 3.982, 23.39], [9.95, 5.73, 23.75], [8.654, 3.98, 23.378], [1.448, 3.986, 18.223], [8.946, 9.377, 19.893], [4.701, 5.733, 23.765], [4.813, 7.692, 14.523], [2.258, 5.733, 23.81], [5.163, 2.04, 17.741], [1.25, 9.187, 20.115], [6.824, 5.727, 20.092], [4.703, 9.235, 23.759], [6.064, 5.73, 22.286], [2.131, 3.697, 15.025], [7.888, 2.882, 13.961], [9.181, 3.091, 16.524], [0.328, 9.479, 12.357], [7.732, 0.214, 16.415], [4.283, 9.832, 15.388], [0.303, 6.921, 13.972], [4.462, 3.141, 16.15], [1.041, 5.104, 14.625], [10.011, 8.731, 16.464], [2.199, 9.274, 15.032], [10.394, 2.328, 18.14], [9.249, 4.559, 18.818], [6.841, 5.519, 15.956], [8.489, 0.402, 14.765], [2.264, 0.06, 13.101], [2.742, 7.928, 12.651], [0.838, 7.396, 11.814], [5.598, 5.849, 17.93], [6.94, 7.332, 14.798], [4.211, 7.64, 17.864]]}, "structure_after_r2SCAN": {"cell_angstrom": [10.5, 10.5, 29.0], "elements": "Si Si O O Si O Si O Si Si O O O O O O Si O O Si O O Si O O O O O Si O O O O Si O O Si Si O O Si O Si Si O O Si Si O O O O O O Si O O O O O O O Si O O Si O Si Si O O Si O O O Hf Hf O Hf Hf O Hf Hf O O O O O O Hf O O O O O O O O O Hf Hf O O O Hf Hf O O O Hf O O O O Hf O Hf O O Hf Hf O Hf Hf Hf Hf O O O O O Hf O Hf O O O O O Hf O O O Hf O O O O Ti Tb O O Ti O O Tb O O O Tb O Tb Tb Tb O", "tags": "101011110001111000100001101100000001100111100011101010011100011000010001112212221112122122111221222121121112122221211122121121211122221121211122111111111111111111111", "positions_angstrom": [[0.983, 3.384, 12.108], [3.743, 7.962, 6.226], [9.287, 10.018, 10.178], [6.683, 7.696, 8.121], [7.266, 7.386, 11.564], [1.386, 7.746, 9.671], [8.101, 1.404, 13.226], [2.689, 5.561, 9.208], [7.82, 4.75, 7.279], [2.595, 2.684, 7.555], [5.491, 1.182, 6.392], [6.635, 0.382, 17.987], [4.362, 5.866, 12.6], [0.328, 5.68, 15.952], [3.333, 1.279, 14.719], [7.615, 5.301, 8.797], [2.109, 6.927, 8.535], [10.08, 1.79, 8.392], [6.16, 6.759, 10.545], [6.416, 6.373, 9.005], [4.412, 10.348, 8.354], [3.906, 3.559, 7.874], [4.159, 0.345, 6.818], [6.786, 0.863, 12.467], [5.146, -0.132, 10.72], [9.396, 4.462, 7.115], [1.654, 2.041, 12.603], [4.223, 3.365, 13.272], [6.806, 7.455, 6.509], [1.114, 6.364, 7.403], [6.284, 1.548, 8.889], [2.072, 2.208, 8.991], [2.573, 7.153, 5.374], [4.028, 4.717, 8.995], [5.128, 5.672, 8.342], [0.288, 3.254, 10.618], [8.552, 8.87, 9.356], [6.64, 1.864, 7.323], [7.368, 5.939, 6.253], [2.174, 4.583, 12.047], [3.574, 2.875, 14.746], [7.715, 6.568, 12.834], [10.142, 0.098, 11.38], [9.496, 8.738, 6.581], [3.752, 9.564, 5.926], [1.523, 3.654, 6.882], [5.795, 10.148, 12.173], [0.628, 2.022, 9.611], [4.355, 4.149, 10.538], [0.493, 5.216, 5.186], [6.676, 8.771, 12.235], [6.892, 3.44, 7.046], [0.017, 4.116, 13.187], [9.544, 8.254, 8.142], [1.056, 6.641, 5.811], [8.509, 7.687, 10.51], [7.134, 9.682, 9.146], [0.871, 0.711, 10.527], [3.296, 7.754, 7.79], [2.926, 1.389, 6.665], [8.011, 1.134, 6.926], [9.34, 1.238, 12.187], [3.833, 4.428, 12.08], [10.473, 7.84, 5.629], [5.292, 7.533, 5.893], [9.605, 1.288, 6.898], [10.063, 10.273, 6.516], [5.765, 0.058, 9.261], [0.107, 3.94, 6.178], [7.954, 8.522, 6.039], [10.096, 2.412, 5.789], [3.639, 7.017, 13.507], [1.427, 2.097, 19.812], [6.563, 9.116, 19.854], [2.068, 3.896, 21.603], [8.788, 0.395, 22.985], [7.454, 3.522, 15.533], [4.786, 7.401, 21.41], [3.541, 0.398, 22.994], [6.202, 2.147, 21.884], [4.564, 10.124, 13.173], [10.437, 9.146, 18.045], [2.635, 3.902, 19.449], [10.038, 3.9, 21.399], [9.017, 2.129, 19.437], [10.037, 0.398, 21.403], [4.837, 2.151, 23.361], [6.835, 7.568, 17.858], [4.787, 0.401, 21.407], [0.954, 5.648, 21.885], [3.815, 5.512, 18.997], [9.081, 0.283, 17.523], [6.466, 2.125, 19.781], [10.036, 7.399, 21.4], [2.067, 7.399, 21.605], [2.627, 6.332, 14.615], [10.085, 2.15, 23.359], [7.645, 9.148, 23.409], [7.644, 5.643, 23.414], [5.428, 9.134, 18.18], [6.202, 9.148, 21.887], [3.783, 2.312, 18.917], [6.576, 1.666, 15.902], [2.394, 2.148, 23.42], [7.962, 7.495, 19.492], [7.979, 0.474, 19.484], [1.387, 5.762, 19.749], [2.395, 9.148, 23.419], [4.173, 0.222, 17.472], [3.539, 7.398, 22.996], [7.316, 0.397, 21.593], [4.787, 3.905, 21.409], [2.067, 0.398, 21.606], [3.826, 9.191, 19.482], [0.954, 2.147, 21.888], [6.46, 9.351, 15.931], [0.308, 5.641, 17.951], [6.623, 3.692, 17.732], [10.086, 9.144, 23.359], [8.791, 7.394, 22.986], [7.774, 3.764, 19.425], [7.644, 2.145, 23.408], [2.618, 0.414, 19.179], [2.825, 7.433, 19.104], [0.953, 9.147, 21.888], [1.01, 7.765, 15.351], [7.317, 3.898, 21.594], [9.586, 7.176, 18.437], [1.515, 7.539, 17.53], [1.26, 0.303, 17.774], [7.314, 7.395, 21.601], [3.539, 3.897, 22.996], [10.086, 5.645, 23.356], [8.79, 3.895, 22.984], [1.512, 3.937, 17.852], [9.034, 9.274, 19.553], [4.836, 5.648, 23.371], [4.82, 7.71, 14.4], [2.394, 5.648, 23.416], [5.33, 2.03, 17.653], [1.342, 9.092, 19.699], [6.895, 5.651, 19.727], [4.838, 9.15, 23.365], [6.2, 5.645, 21.892], [2.178, 3.697, 14.92], [7.8, 2.904, 13.696], [9.126, 2.984, 16.218], [0.333, 9.51, 12.341], [7.712, 0.217, 16.156], [4.215, 9.822, 15.34], [0.322, 6.82, 13.724], [4.525, 3.202, 16.079], [1.07, 5.052, 14.384], [9.947, 8.655, 16.13], [2.163, 9.285, 14.851], [10.473, 2.26, 17.763], [9.337, 4.484, 18.476], [6.825, 5.483, 15.682], [8.421, 0.391, 14.49], [2.36, 0.056, 12.942], [2.769, 7.966, 12.507], [0.801, 7.459, 11.684], [5.568, 5.763, 17.583], [6.979, 7.378, 14.686], [4.222, 7.64, 17.523]]}, "notes_on_the_results": {"known_limit": "Where our DFT code holds a lanthanide's 4f shell in the core, it uses pslibrary's PAW files with an added f projector. That projector was set by agreement with VASP, so a repeat in VASP isn't wholly independent. "}, "run_times": ["melt and quench of 2 cells with the learned potential PET-MAD, 64 runs (165 atoms): 2,053 to 5,616 s each on 4 vCPUs (AMD EPYC, Intel Xeon).", "r²SCAN relaxation in our DFT code, 128 runs (165 atoms): 130 to 933 s each on 16 vCPUs (AMD EPYC, Intel Xeon).", "HSE06 single point in our DFT code, 4 runs (165 atoms): 661 to 766 s each on 16 vCPUs (AMD EPYC)."]}